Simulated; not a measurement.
{"property": "XPS core-level shifts at a defect", "host": "4H-SiC", "formula": "SiC", "space_group": "P6_3mc", "defect": "a vacancy of C next to an interstitial H", "symbol": "v_C–H_i(-1)", "charge": -1, "series": ["Core-level shifts of the host's atoms around an interstitial guest next to a vacancy of C in 4H-SiC"], "method": "Every value is calculated by DFT, and not measured, in the plane-wave PAW program VASP 6.6.1. The cell has 160 sites, on a lattice from r²SCAN in our DFT code, with one mean-value k-point, a cutoff of 410 eV and the PAW files C, H and Si_GW. The start is the lowest state of this charge in an earlier search of many sites, shapes and spins, in r²SCAN and HSE06. Its relaxation is in the meta-GGA r²SCAN, as a closed shell. That state's bonds, charges and core levels are used to choose at most three atoms, within 5.5 Å of the defect. On that structure, r²SCAN, the screened hybrid HSE06 and the GGA PBEsol give each one's binding energy as the difference of two total energies (ΔSCF), without and with a whole core hole. Its electron leaves the cell, the valence electrons relax, and the atoms and the other core electrons are held. The hole has no spin, and there is no spin–orbit coupling. Such an energy holds a constant of the PAW file, so only its shift is given, from a reference in the same supercell. Our own code aligns each cell with the perfect one by its far atoms' core levels, and takes out the potential of a charged defect's images, as Kumagai and Oba's point charges (Phys. Rev. B 89, 195205) in the crystal's calculated static permittivity. Bader charges are from critic2, with the smooth valence density summed in the whole density's basins, so they can differ from all-electron ones. The warm-ups start from neutral atoms' density, which in a charged cell draws a harmless warning from VASP's mixer (BRMIX).", "definitions": "A positive shift is to a higher binding energy. It's that between two peaks of one sample, with one Fermi level, in the limit of few defects. A defect that moves the Fermi level also moves all the peaks together, which isn't counted. A charged defect's own potential is counted, with no screening by free carriers or by a nearby defect of the other sign. The initial-state part is from the Kohn–Sham core level in the ground state, and the screening part is the rest, which is negative where the electrons screen the hole better than at the reference. The final state is the one that an SCF with a closed shell reached, and there are no satellites, widths or intensities. Few atoms lie beside a dilute defect, so a shift doesn't show that its peak could be seen. A small v is a vacancy.", "lab_check": "This method missed its lab check, whose mark was a mean miss of 25%. On 36 shifts of a host's atom with one or two known bonds changed, r²SCAN's mean miss was 0.63 eV, or 56% of the measured shifts' mean size (59% in HSE06 and 52% in PBEsol). Of the 34 that were measured at 0.3 eV or more, it gave 33 the right sign and 1 almost no shift, but it gave the smaller shift of Si–H in silicon the wrong sign. All are lines of O, C, Si, Ge or As, so no metal's line was checked, and none was measured at a lone defect in a bulk crystal. They are of the same bond at a surface, at an interface or in a film, where its strain, screening and charge differ. Our shift was too large in 13 of the 14 where our defect was charged (mostly O–H), and too small in 15 of the 22 where it was neutral. On 6 shifts between two forms of a guest, mostly in heavily doped or implanted samples, r²SCAN's mean miss was 2.55 eV (89%), with every sign right. Most of that miss is from two shifts in SiO₂ between forms of opposite charge, which it made about 2.5 times too large.", "known_error": "In our tests in r²SCAN, a cell about twice as large moved 35 shifts at 16 charged defects by a mean 0.02 eV (1.5% of their mean size) and at most 0.08, and 12 shifts at 6 neutral ones by a mean 0.04 eV (6%) and at most 0.15, at a deep defect in silicon. A cutoff of 600 eV with harder PAW files for the light elements moved 20 shifts by a mean 0.01 eV (0.7%). Like atoms' core levels in the perfect cells differ by up to 0.04 eV, and mostly by under 0.01, so a shift of under 0.1 eV means little. Searching 61 defects again, with three times the random moves, found a lower state at 7 of their 183 stable charges (4%).", "notes": ["Any electrons in the empty site are counted in its neighbours' Bader charges, and can be shared out unevenly among like atoms, so only their sum is reliable.", "H has no core level.", "In our tests on a few gas molecules, the frozen core of this PAW file for Si made Si 2p shifts about 10% larger than all-electron ΔSCF's in PySCF with bonds to F or Cl, and about 20% with bonds to O."], "lines": [{"line": "Si 2p", "atom": "Si5", "which": "the Si whose bonds the defect changes most, or one of several such, which is on or near a site of its own, 1.7 Å from the nearest part of the defect", "neighbours_in_r²SCAN": "3 C at 1.90 to 1.99 Å and 1 Si at 2.61 Å", "Bader_charge_in_r²SCAN_e": 1.91, "against": "the line of Si on the same kind of site in the perfect crystal", "shift_eV": {"r²SCAN": -0.78, "HSE06": -0.71, "PBEsol": -0.69}, "shift_from_the_mean_line_of_all_its_sites_eV": {"r²SCAN": -0.76, "HSE06": -0.69, "PBEsol": -0.67}, "agreement_between_methods": "The three methods agree on the sign. They span 0.09 eV, or 12% of their mean size.", "parts_in_r²SCAN_eV": {"initial_state": -0.24, "screening": -0.54}, "alignment_and_images_included_in_r²SCAN_eV": -0.36, "reference_sites_in_r²SCAN": [{"share": 0.5, "neighbours": "4 C at 1.88 to 1.89 Å", "Bader_charge_e": 2.74, "shift_from_the_mean_eV": -0.02}, {"is_this_atom's": true, "share": 0.5, "neighbours": "4 C at 1.89 to 1.90 Å", "Bader_charge_e": 2.73, "shift_from_the_mean_eV": 0.02}]}, {"line": "C 1s", "atom": "C9", "which": "of the C at and around the defect, the one with the largest initial-state shift, which is on or near a site of its own, 2.6 Å from the nearest part of the defect", "neighbours_in_r²SCAN": "4 Si at 1.85 to 1.90 Å", "Bader_charge_in_r²SCAN_e": -2.74, "against": "the line of C on the same kind of site in the perfect crystal", "shift_eV": {"r²SCAN": -0.55, "HSE06": -0.56, "PBEsol": -0.52}, "shift_from_the_mean_line_of_all_its_sites_eV": {"r²SCAN": -0.53, "HSE06": -0.54, "PBEsol": -0.49}, "agreement_between_methods": "The three methods agree on the sign. They span 0.04 eV, or 7% of their mean size.", "parts_in_r²SCAN_eV": {"initial_state": -0.49, "screening": -0.06}, "alignment_and_images_included_in_r²SCAN_eV": -0.35, "reference_sites_in_r²SCAN": [{"share": 0.5, "neighbours": "4 Si at 1.88 to 1.90 Å", "Bader_charge_e": -2.73, "shift_from_the_mean_eV": -0.03}, {"is_this_atom's": true, "share": 0.5, "neighbours": "4 Si at 1.89 Å", "Bader_charge_e": -2.73, "shift_from_the_mean_eV": 0.03}]}, {"line": "Si 2p", "atom": "Si3", "which": "of the Si at and around the defect, the one with the largest initial-state shift, which is on or near a site of its own, 1.6 Å from the nearest part of the defect", "neighbours_in_r²SCAN": "1 H at 1.64 Å and 3 C at 1.90 to 1.92 Å", "Bader_charge_in_r²SCAN_e": 2.12, "against": "the line of Si on the same kind of site in the perfect crystal", "shift_eV": {"r²SCAN": -1.49, "HSE06": -1.49, "PBEsol": -1.33}, "shift_from_the_mean_line_of_all_its_sites_eV": {"r²SCAN": -1.47, "HSE06": -1.47, "PBEsol": -1.31}, "agreement_between_methods": "The three methods agree on the sign. They span 0.16 eV, or 11% of their mean size.", "parts_in_r²SCAN_eV": {"initial_state": -1.03, "screening": -0.46}, "alignment_and_images_included_in_r²SCAN_eV": -0.36, "reference_sites_in_r²SCAN": [{"share": 0.5, "neighbours": "4 C at 1.88 to 1.89 Å", "Bader_charge_e": 2.74, "shift_from_the_mean_eV": -0.02}, {"is_this_atom's": true, "share": 0.5, "neighbours": "4 C at 1.89 to 1.90 Å", "Bader_charge_e": 2.73, "shift_from_the_mean_eV": 0.02}]}], "structure_in_r²SCAN": {"shape": "One H lies between the sites, with 2 Si at 1.61 to 1.64 Å. A 4-fold site of C is empty, 0.88 Å from the H. The empty site of C is of kind 2 of 2, which has 4 Si at 1.89 Å in the perfect crystal.", "largest_force_eV_per_Å": 0.03, "triplet_above_the_closed_shell_at_this_structure_and_k_point_eV": 0.55, "nearest_and_most_shifted_atoms": {"columns": "atom, x, y and z (Å from the defect's middle), Bader charge (e), and initial-state shift (eV; C 1s and Si 2p) from its own site in the perfect crystal, or for one of the defect's own atoms from its reference", "rows": ["H1 -0.309 -0.177 -0.259 -0.72 –", "Si2 0.340 0.173 -1.691 +2.22 -0.95", "Si3 -1.278 -0.715 0.944 +2.12 -1.03", "Si4 0.435 1.759 0.924 +1.91 -0.23", "Si5 1.766 -0.490 0.890 +1.91 -0.24", "C6 -1.238 1.060 -2.299 -2.72 -0.46", "C7 -1.264 -2.508 0.266 -2.73 -0.46", "C8 0.306 -1.620 -2.307 -2.73 -0.48", "C9 -2.822 0.165 0.263 -2.74 -0.49", "Si10 -2.760 0.173 -1.626 +2.73 -0.32", "Si11 -1.227 -2.480 -1.624 +2.73 -0.33", "C12 -1.171 2.728 0.256 -2.63 +0.09", "C13 1.781 -2.379 0.255 -2.63 +0.09", "C14 1.878 2.840 0.264 -2.73 -0.43", "C15 1.848 -0.691 2.804 -2.72 -0.41", "C16 3.419 0.210 0.259 -2.74 -0.47", "C17 0.321 1.952 2.820 -2.73 -0.46", "C18 -1.270 -0.731 2.850 -2.75 -0.46"]}, "primitive_cell_Å": ["3.0779 0.0000 0.0000", "-1.5390 2.6655 0.0000", "0.0000 0.0000 10.0772"], "supercell_matrix": [[0, 4, 0], [2, -1, -1], [-5, -2, 0]], "nearest_image_Å": 12.3}, "run_times": ["r²SCAN relaxation in VASP, with core levels and a triplet's single point (160 atoms): 537 s on 16 vCPUs (AMD EPYC).", "r²SCAN relaxation of the perfect cell in VASP, with core levels and Bader charges (160 atoms): 369 s on 16 vCPUs (AMD EPYC).", "r²SCAN single point in VASP, and its Bader charges in critic2, 2 runs (160 atoms): 152 to 228 s each on 16 vCPUs (AMD EPYC).", "r²SCAN single points without a core hole and with each, in VASP, from a semilocal warm-up, 3 runs (160 atoms): 379 to 789 s each on 16 vCPUs (AMD EPYC, Intel Xeon).", "HSE06 single point without a core hole, in VASP, from a semilocal warm-up, 2 runs (160 atoms): 651 to 723 s each on 16 vCPUs (AMD EPYC).", "HSE06 single point with a core hole, in VASP, from a semilocal warm-up, 7 runs (160 atoms): 397 to 755 s each on 16 vCPUs (AMD EPYC, Intel Xeon).", "PBEsol single points without a core hole and with each, in VASP, from a semilocal warm-up, 3 runs (160 atoms): 191 to 263 s each on 16 vCPUs (AMD EPYC).", "PBEsol single point without a core hole, in VASP, from a semilocal warm-up (160 atoms): 72 s on 16 vCPUs (AMD EPYC)."]}